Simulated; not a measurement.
{"formula": "WNiP", "space_group": "P-62m", "property": "surface energy and work function", "of": {"face": "(1 0 -1 0)", "termination": "half a plane of WNiP, with Ni at 1.27 Å beneath it as cut"}, "method": {"name": "r²SCAN on a slab", "program": "dft", "known_error": "In our r²SCAN tests, work functions were 0.2 eV too low on average and up to 0.7 (37 faces of 16 crystals), and five elements' mean surface energies within 21% of measurement; compounds' are untested."}, "notes": ["The slab has no spin, so any moment that Ni would take up at the face is left out.", "The surface stress is rough: in our test on one face of a metal, it went from 0.8 to 1.9 N/m with the mesh and the thickness.", "The cut leaves half of one plane on each side, and a face that ends in a whole plane can have very different values.", "The cut breaks 22.9 W–Ni (2.70 to 2.82 Å), 18.3 Ni–P (2.20 to 2.39 Å), 13.7 W–P (2.40 to 2.57 Å), 9.2 Ni–Ni (2.53 Å) and 9.2 W–W (3.02 Å) bonds per nm², for the two new faces together.", "The slab is bare and stoichiometric. A learned potential (PET-OMat) chose its cut and starting positions, from which r²SCAN relaxed it. A reconstruction may have been missed, and no other thickness was tried.", "The values leave out spin–orbit coupling."], "caution": "The crystal's structure or ground state is in some doubt; see the notes after the results.", "structure": {"cell": {"a": 5.79, "c": 3.769}, "sites": [["W", "3f", 0.4144, 0, 0], ["Ni", "3g", 0.7473, 0, 0.5], ["P", "1a", 0, 0, 0], ["P", "2d", "1/3", "2/3", 0.5]], "relaxed_in": "r²SCAN", "starting_structure": "a calculated one from the Materials Project", "slab": {"atoms": 54, "thickness_A": 15.0, "surface_cell": {"a": 5.79, "b": 7.54, "gamma": 90.0}}}, "values": {"surface_energy_J_per_m2": 2.21, "work_function_eV": 4.4, "tensile_surface_stress_averaged_over_directions_N_per_m": 1.2, "outer_atoms_move_out_from_slab_middle_A": {"P": -0.03, "W": -0.53, "Ni": -0.18}}, "ground_state": {"method": "r²SCAN", "program": "dft", "energy_above_hull_meV_per_atom": 52, "magnetic_order": "none"}, "notes_on_the_results": {"notes": ["Another cut of this face gives 2.15 J/m².", "The remaining notes are on the crystal's structure and ground state.", "Learned potentials relaxed some other structures of this formula and put them higher, and DFT didn't calculate them, so one may still be lower."]}, "run_times": {"this_property": ["The learned potential PET-OMat, first guess at the structure, which DFT may not use (9 atoms): 9 s on 4 vCPUs (AMD EPYC).", "The learned potential PET-OMat, screening and relaxations of candidate slabs, 3 runs (at most 112 atoms): from 60 s (1 face) to 3.7 min (12 faces) on 16 vCPUs, summing to 5.8 min.", "r²SCAN relaxation in a fixed cell (45 atoms, 36 k-points, cell with vacuum, 6 steps): 1.9 min on 16 vCPUs (Intel Xeon).", "r²SCAN single point, 2 runs: 73 s (9 atoms, 1,856 k-points) and 5.4 min (45 atoms, 64 k-points, cell with vacuum) on 4 vCPUs.", "r²SCAN relaxation in a fixed cell, 3 runs (cell with vacuum): from 37 s (27 atoms, 70 k-points, 6 steps) to 4.1 min (54 atoms, 28 k-points, 13 steps) on 16 vCPUs (AMD EPYC), summing to 6.5 min.", "r²SCAN single point, 5 runs: from 39 s (27 atoms, 150 k-points, cell with vacuum) to 2.6 min (54 atoms, 80 k-points, cell with vacuum) on 16 vCPUs (AMD EPYC), summing to 6.9 min.", "r²SCAN single point (9 atoms, 1,950 k-points): 78 s on 4 vCPUs (AMD EPYC).", "Together these used 6.2 vCPU-hours.", "These runs were for 4 cuts of its faces together."]}}